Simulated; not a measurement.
{"formula": "ZnCoFe4O8", "space_group": "F-43m", "property": "band gap and magnetic moments under pressure", "method": {"name": "r²SCAN+U (U = 2.3 eV on Co and 2.5 eV on Fe), from cells of slightly less and more volume with the shape and atoms relaxed, at 0 K", "program": "dft", "known_error": "In our tests of r²SCAN on nine mostly stiff crystals without moments, the gap's dE/d ln V was on average 1.0 eV from the measured one and its dE/dP 7 meV per GPa, though a soft crystal's error per GPa can be many times that, and those tests say nothing of a magnet's slopes."}, "notes": ["The remaining notes are on the crystal's structure and ground state.", "In our tests on oxides, the gap in r²SCAN with a U missed measured ones by 0.5 eV on average, and was about as often too wide as too narrow.", "r²SCAN+U can choose the wrong magnetic order, or give one to a crystal that really has none."], "caution": "The crystal's structure or ground state is in some doubt; see the notes after the results.", "structure": {"cell": {"a": 8.453}, "sites": [["Zn", "4a", 0, 0, 0], ["Co", "4c", 0.25, 0.25, 0.25], ["Fe", "16e", 0.6248, 0.6248, 0.6248], ["O", "16e", 0.3848, 0.3848, 0.3848], ["O", "16e", 0.8652, 0.8652, 0.8652]], "relaxed_in": "r²SCAN+U (U = 2.3 eV on Co and 2.5 eV on Fe)", "starting_structure": "a calculated one from the Materials Project"}, "values": {"gap_slope_with_pressure_meV_per_GPa": -19.6, "gap_slope_with_log_volume_eV": 3.61, "least_direct_gap_slope_with_log_volume_eV": 1.53, "log_moment_slope_with_log_volume": 0.07, "hydrostatic_bulk_modulus_GPa": 184}, "ground_state": {"method": "r²SCAN+U", "program": "dft", "energy_above_hull_meV_per_atom": 6, "band_gap_eV": 1.14, "magnetic_order": "ferrimagnetic"}, "notes_on_the_results": {"notes": ["With 2% less and more volume (steps of 0.02 in ln V), and the shape and atoms relaxed, in the same magnetic order, the pressure changes by +3.85 and −3.53 GPa, which is a bulk modulus of 184 GPa.", "The r²SCAN+U gap changes by −73 meV when squeezed and by +71 meV when stretched, so dE/d ln V is 3.61 eV and dE/dP is −19.6 meV per GPa.", "The least direct gap changes by −33 meV when squeezed and by +28 meV when stretched, so its dE/d ln V is 1.53 eV and its dE/dP is −8.3 meV per GPa.", "The integral of the spin density's size, which is 1.60 μB per atom, changes by −0.15% when squeezed and by +0.14% when stretched, so d ln m/d ln V is 0.07. The net moment doesn't change.", "The remaining notes are on the crystal's structure and ground state.", "Learned potentials relaxed some other structures of this formula and put them higher, and DFT didn't calculate them, so one may still be lower."]}, "run_times": {"this_property": ["r²SCAN+U relaxation in a fixed cell, 3 runs (14 atoms, 7×7×7 k-mesh, spin-polarised): from 14 s (1 step) to 22 s (4 steps) on 16 vCPUs (AMD EPYC), summing to 57 s.", "r²SCAN+U single point with band energies, 3 runs (14 atoms, 7×7×7 k-mesh, bands at 22 k-points, spin-polarised): 27 to 32 s each on 4 vCPUs (AMD EPYC), summing to 87 s.", "Together these used 21 vCPU-minutes."]}}